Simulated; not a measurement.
{"formula": "VRhIr2", "space_group": "Ama2", "property": "plasma frequency and Fermi velocity", "method": {"name": "r²SCAN", "program": "The DFT code and BoltzTraP2 26.3.1", "known_error": "In our tests on 28 metals, its plasma frequencies missed the measured ones by 13% in the median and were mostly too high, most of all in the magnets Fe and FeSn, at 1.7 and 2.6 times the measured."}, "notes": ["BoltzTraP2 interpolated the bands from 301 irreducible k-points. The sums over the Fermi surface are at 300 K, without spin–orbit coupling. The plasma frequency is Drude's, unscreened. All electrons are taken to have one mean free path λ, which isn't calculated. Correlations that make electrons heavier are left out."], "structure": {"cell": {"a": 4.312, "b": 9.385, "c": 5.399}, "sites": [["V", "4b", 0.25, 0.1676, 0], ["Rh", "4b", 0.25, 0.4171, 0.2517], ["Ir", "4b", 0.25, 0.1676, 0.5018], ["Ir", "4b", 0.25, 0.416, 0.7495]], "relaxed_in": "r²SCAN", "starting_structure": "a calculated one from the Open Quantum Materials Database"}, "values": {"plasma_frequency_eV": 4.8, "rms_fermi_velocity_1e5_m_per_s": 5.5, "resistivity_times_mean_free_path_1e-16_ohm_m2": 12.2, "lowest_plasma_frequency_eV": 4.64, "highest_plasma_frequency_eV": 5.07, "resistivity_times_mean_free_path_along_best_axis_1e-16_ohm_m2": 10.5, "resistivity_times_mean_free_path_along_worst_axis_1e-16_ohm_m2": 13.4}, "ground_state": {"method": "r²SCAN", "program": "dft", "energy_above_hull_meV_per_atom": 0, "magnetic_order": "none"}, "notes_on_the_results": {"notes": ["The plasma frequency is 5.07 eV along a, 4.67 along c and 4.64 along b, with a root mean square of 4.80. On their own k-mesh, these sums have 0.40 states per eV and atom at the Fermi level.", "The resistivity times λ is 10.5 × 10⁻¹⁶ Ω m² along a, 13.3 along c and 13.4 along b, with a harmonic mean of 12.2."]}, "run_times": {"this_property": ["r²SCAN single point with band energies (8 atoms, 420 k-points, bands at 125 k-points): 27 s on 4 vCPUs (AMD EPYC).", "r²SCAN single point with band energies, 2 runs (8 atoms, 420 k-points): 12 s (bands at 301 k-points) and 16 s (bands at 320 k-points) on 16 vCPUs (AMD EPYC).", "BoltzTraP2, band interpolation and Boltzmann transport, 2 runs (8 atoms, 9 bands): 9 s (301 irreducible k-points) and 13 s (125 irreducible k-points) on 4 vCPUs.", "Together these used 11 vCPU-minutes."]}}